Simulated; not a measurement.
{"formula": "ScInS2", "space_group": "P6_3/mmc", "property": "band gap under pressure", "method": {"name": "r²SCAN, from cells of slightly less and more volume with the shape and atoms relaxed, at 0 K", "program": "dft", "known_error": "In our tests of r²SCAN on nine mostly stiff crystals without moments, the gap's dE/d ln V was on average 1.0 eV from the measured one and its dE/dP 7 meV per GPa, though a soft crystal's error per GPa can be many times that."}, "values": {"gap_slope_with_pressure_meV_per_GPa": -46.8, "gap_slope_with_log_volume_eV": 2.43, "least_direct_gap_slope_with_log_volume_eV": 2.62, "hydrostatic_bulk_modulus_GPa": 51.9}, "structure": {"cell": {"a": 3.738, "c": 14.89}, "sites": [["Sc", "2a", 0, 0, 0], ["In", "2c", "1/3", "2/3", 0.25], ["S", "4f", "1/3", "2/3", 0.5967]], "relaxed_in": "r²SCAN", "starting_structure": "a calculated one, made by putting other elements into a structure from the Materials Project or the Crystallography Open Database and relaxing it with the learned potential PET-OMat"}, "ground_state": {"method": "r²SCAN", "program": "dft", "energy_above_hull_meV_per_atom": 42, "band_gap_eV": 0.67, "magnetic_order": "none"}, "notes_on_the_results": {"notes": ["With 2% less and more volume (steps of 0.02 in ln V), and the shape and atoms relaxed, the pressure changes by +1.08 and −1.00 GPa, which is a bulk modulus of 51.9 GPa. Each 1% of volume changes a by 0.35% and c by 0.30%.", "The r²SCAN gap changes by −51 meV when squeezed and by +46 meV when stretched, so dE/d ln V is 2.43 eV and dE/dP is −46.8 meV per GPa.", "The least direct gap changes by −54 meV when squeezed and by +51 meV when stretched, so its dE/d ln V is 2.62 eV and its dE/dP is −50.4 meV per GPa.", "The remaining notes are on the crystal's structure and ground state.", "At its size, the gap in r²SCAN is typically 20 to 40% too narrow, by our tests, and can be under half the real one."]}, "run_times": {"this_property": ["r²SCAN relaxation in a fixed cell, 5 runs (8 atoms, 300 k-points): from 11 s (1 step) to 20 s (3 steps) on 4 vCPUs (AMD EPYC), summing to 76 s.", "r²SCAN single point with band energies, 3 runs (8 atoms, bands at 26 k-points): from 8 s (192 k-points) to 9 s (243 k-points) on 4 vCPUs (AMD EPYC), summing to 26 s.", "Together these used 6.8 vCPU-minutes."]}}